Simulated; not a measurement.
{"formula": "Cs2CdBr4", "space_group": "Pnma", "property": "band gap", "method": {"name": "HSE06, without phonons or spin–orbit coupling, but for the values that name the coupling", "program": "dft"}, "notes": ["The remaining notes are on the crystal's structure and ground state.", "A real form can lie above another if it is made at high pressure or temperature. DFT can also misrank two forms, as r²SCAN puts rutile above anatase, and hcp Co above bcc."], "caution": "The crystal's structure or ground state is in some doubt; see the notes after the results.", "values": {"band_gap_eV": 4.51, "gap_type": "direct", "valence_top_at": "Γ", "conduction_bottom_at": "Γ", "least_direct_gap_eV": 4.51, "band_gap_with_spin_orbit_eV": 4.42}, "structure": {"cell": {"a": 10.259, "b": 7.8, "c": 13.747}, "sites": [["Cs", "4c", 0.021, 0.25, 0.1688], ["Cs", "4c", 0.3808, 0.25, 0.9138], ["Cd", "4c", 0.2778, 0.25, 0.5768], ["Br", "4c", 0.0279, 0.25, 0.9022], ["Br", "4c", 0.1809, 0.25, 0.4017], ["Br", "8d", 0.1711, 0.5159, 0.6557]], "relaxed_in": "r²SCAN+rVV10", "starting_structure": "a measured one from the Crystallography Open Database"}, "ground_state": {"method": "r²SCAN+rVV10", "program": "dft", "energy_above_hull_meV_per_atom": 23, "band_gap_eV": 3.84, "magnetic_order": "none"}, "notes_on_the_results": {"notes": ["The gap with spin–orbit coupling is HSE06's, less the 0.09 eV that the coupling takes from the gap in r²SCAN on this structure.", "The remaining notes are on the crystal's structure and ground state.", "Another structure of this formula, one built by analogy with a form of Cs₂CdCl₄, in space group I4/mmm, lies 17 meV per atom below the crystal."], "on_the_method": {"known_error": "In our tests on ten ionic halides to which it gave 4 to 6 eV, HSE06 was 1.1 to 2.6 eV narrower than the measured band gap."}}, "run_times": {"this_property": ["HSE06 single point with band energies (28 atoms, 4 k-points, bands at 6 k-points): 36 s on 32 vCPUs (AMD EPYC).", "r²SCAN single point (28 atoms, 12 k-points): 20 s on 4 vCPUs (Intel Xeon).", "r²SCAN single point (28 atoms, 36 k-points): 12 s on 16 vCPUs (AMD EPYC).", "r²SCAN single point with band energies, 2 runs (28 atoms, 12 k-points): 11 s (bands at 4 k-points) and 26 s (bands at 28 k-points) on 16 vCPUs (AMD EPYC).", "r²SCAN+SOC single point with band energies (28 atoms, 12 k-points, with a search for the band edges over many further k-points): 37 s on 16 vCPUs (AMD EPYC).", "Together these used 43 vCPU-minutes.", "Of these, the runs added for a study of the band edges with spin–orbit coupling (methods run: r²SCAN, r²SCAN+SOC) used 24 vCPU-minutes.", "A calculation may also rest on runs that weren't added for it."]}}